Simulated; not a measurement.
{"material": "monolayer PtS₂ on HfN(100)", "family": "contacts to monolayer semiconductors", "design": {"channel": "PtS2", "contact": "HfN", "face": null}, "system": "monolayer PtS₂ on HfN(100)", "channel": "PtS₂", "contact": "HfN", "contact_structure": "rock salt", "contact_face": "(100)", "method": "One unstrained sheet on a slab of the contact, relaxed in r²SCAN+rVV10 by our DFT code, with 0.1 eV of Gaussian smearing, from a structure that the learned potential PET-MAD had chosen and relaxed. The free sheet's HSE06 band edges, with spin–orbit shifts from r²SCAN in VASP, are placed by the electrostatic potential at the sheet's innermost atoms. The values are the cells' weighted mean.", "check_against_measurements": {"summary": "Against published spectra of 18 monolayers on clean conductors (such as those of Bruix et al.), hole barriers were 0.20 eV off (root mean square, and 0.64 at worst), and the change from one channel to another 0.13 eV off, while three monolayer transistors' electron barriers (Xing et al. and Liu et al.) were 0.16 to 0.63 eV under the calculated ones. The change from one contact to another is much less sure: in those spectra it was 0.23 eV off, no better than predicting no change (0.20), and in devices, mostly of thicker flakes that were calculated as one sheet, it was 0.34 eV off against 0.42, a gain that rests on one laboratory's series, with only 5 of 14 large calculated changes measured at half their size or more. One more measured contact gave no result, as its relaxation didn't settle. A later comparison, with one spectrum each of MoSSe, WSSe, PtTe₂, phosphorene, arsenene and PbI₂ (such as that of Sakano et al.), was worse: their hole barriers were 0.38 eV off (0.73 for phosphorene), and a change of channel 0.41 eV, against 0.73 for predicting none. Beyond those, only the dichalcogenides of Mo and W, PtSe₂, InSe and GaSe were compared. The other properties, the metallic compounds and most of the other contacts weren't.", "properties": {"electron barrier": {"bar": "missed, with an error of 0.23 eV in a change of contact in spectra, against 0.20 for predicting no change, though it met the bar in devices and, over all the spectra, for a change of channel", "least_change_taken_as_resolved": "0.45 eV"}, "hole barrier": {"bar": "missed, with an error of 0.23 eV in a change of contact in spectra, against 0.20 for predicting no change, though it met the bar in devices and, over all the spectra, for a change of channel", "least_change_taken_as_resolved": "0.45 eV"}}, "failed": {"a barrier's change between two contacts, against spectra": "an error in a change of 0.23 eV, against a bar of 0.40 and 0.20 for predicting no change, though it beat that against devices"}}, "limits": "This is an ideal, clean and static contact to an undoped sheet, unlike a metal that is evaporated straight onto one. The free sheet's edges are moved rigidly, which leaves out the contact's screening of the gap and the mixing of their states. Barriers read from transistors can be far lower. Only pure Fe, Co and Ni have spin, and no charge density wave is looked for. The sheet can shift one thin slab's work function by up to about 0.3 eV.", "caution": "Some of these results are doubtful; see the notes after them.", "definitions": "The electron barrier is the sheet's conduction edge less the Fermi level, and the hole barrier the Fermi level less its valence edge. The spacing is between the two facing planes of atoms. The work of separation parts the two without letting either relax.", "free_sheet": {"structure": "1T", "lattice_A": [3.523, 3.523], "ionisation_energy_eV": 6.964, "electron_affinity_eV": 4.313}, "values": {"electron_barrier_eV": 1.047, "hole_barrier_eV": 1.603, "work_function_of_slab_underside_eV": 2.253, "vacuum_level_change_on_adding_sheet_eV": 2.926, "rigid_work_of_separation_J_per_m2": 2.662, "spacing_between_outer_planes_A": 2.543}, "cells": [{"contact_thickness": "4 planes", "contact_strains": [-0.0343, -0.0442], "area_A2": 75.25, "weight": 0.5, "values": {"electron_barrier_eV": 1.022, "hole_barrier_eV": 1.628, "work_function_of_slab_underside_eV": 2.236, "vacuum_level_change_on_adding_sheet_eV": 2.927, "rigid_work_of_separation_J_per_m2": 2.624, "spacing_between_outer_planes_A": 2.537}, "largest_force_eV_per_A": 0.026, "structure_from_learned_potential": {"cell_A": [[0.0, 6.103, 0.0], [-12.331, -3.051, 0.0], [0.0, 0.0, 26.142]], "symbols": ["Pt", "S", "S", "Pt", "S", "S", "Pt", "S", "S", "Pt", "S", "S", "Pt", "S", "S", "Pt", "S", "S", "Pt", "S", "S", "Hf", "Hf", "Hf", "Hf", "Hf", "Hf", "Hf", "Hf", "N", "N", "N", "N", "N", "N", "N", "N", "Hf", "Hf", "Hf", "Hf", "Hf", "Hf", "Hf", "Hf", "N", "N", "N", "N", "N", "N", "N", "N", "Hf", "Hf", "Hf", "Hf", "Hf", "Hf", "Hf", "Hf", "N", "N", "N", "N", "N", "N", "N", "N", "Hf", "Hf", "Hf", "Hf", "Hf", "Hf", "Hf", "Hf", "N", "N", "N", "N", "N", "N", "N", "N"], "positions_A": [[-15.839, 1.958, 17.863], [-15.843, 3.986, 19.126], [-14.108, 3.07, 16.537], [-12.326, 1.956, 17.865], [-12.33, 3.99, 19.124], [-10.557, 3.068, 16.54], [-14.086, 5.029, 17.878], [-14.092, 7.052, 19.141], [-12.331, 6.037, 16.633], [-8.814, 1.957, 17.862], [-8.815, 3.985, 19.126], [-6.986, 3.014, 16.609], [-10.57, 5.028, 17.878], [-10.557, 7.05, 19.142], [-8.849, 6.041, 16.637], [-5.282, 1.968, 17.874], [-5.288, 3.998, 19.131], [-3.482, 2.992, 16.637], [-7.042, 5.018, 17.875], [-7.035, 7.048, 19.13], [-5.343, 6.065, 16.609], [0.0, -0.0, 14.426], [-3.054, 0.003, 14.122], [-6.138, 0.003, 14.081], [-9.238, -0.001, 14.067], [0.0, 3.047, 14.047], [-3.093, 3.05, 14.067], [-6.194, 3.054, 14.08], [-9.278, 3.054, 14.118], [-10.809, -1.533, 13.917], [-1.521, 1.518, 13.916], [-4.619, 1.533, 13.944], [-7.717, 1.52, 13.94], [-10.811, 1.533, 13.925], [-1.52, 4.583, 13.925], [-4.612, 4.571, 13.939], [-7.711, -1.518, 13.943], [-10.79, 1.526, 11.676], [-1.541, 4.577, 11.676], [-4.624, 4.577, 11.676], [-7.707, -1.526, 11.676], [-10.79, -1.526, 11.676], [-1.541, 1.526, 11.676], [-4.624, 1.526, 11.676], [-7.707, 1.526, 11.676], [-9.249, 3.051, 11.811], [-12.332, -3.051, 11.811], [-3.083, 0.0, 11.811], [-6.166, 0.0, 11.811], [-9.249, 0.0, 11.811], [-12.332, 0.0, 11.811], [-3.083, 3.051, 11.811], [-6.166, 3.051, 11.811], [-9.249, 0.0, 9.45], [0.0, 3.051, 9.45], [-3.083, 3.051, 9.45], [-6.166, 3.051, 9.45], [-9.249, 3.051, 9.45], [0.0, 0.0, 9.45], [-3.083, 0.0, 9.45], [-6.166, 0.0, 9.45], [-7.707, 1.526, 9.376], [-10.79, 1.526, 9.376], [-1.541, 4.577, 9.376], [-4.624, 4.577, 9.376], [-7.707, -1.526, 9.376], [-10.79, -1.526, 9.376], [-1.541, 1.526, 9.376], [-4.624, 1.526, 9.376], [-7.707, -1.526, 7.229], [-10.79, -1.526, 7.229], [-1.541, 1.526, 7.229], [-4.624, 1.526, 7.229], [-7.707, 1.526, 7.229], [-10.79, 1.526, 7.229], [-1.541, 4.577, 7.229], [-4.624, 4.577, 7.229], [-6.166, 0.0, 7.0], [-9.249, 0.0, 7.0], [0.0, 3.051, 7.0], [-3.083, 3.051, 7.0], [-6.166, 3.051, 7.0], [-9.249, 3.051, 7.0], [0.0, 6.102, 7.0], [-3.083, 0.0, 7.0]]}, "structure_after_dft": {"cell_A": [[0.0, 6.103, 0.0], [-12.331, -3.051, 0.0], [0.0, 0.0, 26.142]], "symbols": ["Pt", "S", "S", "Pt", "S", "S", "Pt", "S", "S", "Pt", "S", "S", "Pt", "S", "S", "Pt", "S", "S", "Pt", "S", "S", "Hf", "Hf", "Hf", "Hf", "Hf", "Hf", "Hf", "Hf", "N", "N", "N", "N", "N", "N", "N", "N", "Hf", "Hf", "Hf", "Hf", "Hf", "Hf", "Hf", "Hf", "N", "N", "N", "N", "N", "N", "N", "N", "Hf", "Hf", "Hf", "Hf", "Hf", "Hf", "Hf", "Hf", "N", "N", "N", "N", "N", "N", "N", "N", "Hf", "Hf", "Hf", "Hf", "Hf", "Hf", "Hf", "Hf", "N", "N", "N", "N", "N", "N", "N", "N"], "positions_A": [[-15.815, 1.948, 17.884], [-15.849, 3.979, 19.124], [-14.113, 3.107, 16.515], [-12.319, 1.932, 17.873], [-12.326, 3.967, 19.116], [-10.545, 3.102, 16.517], [-14.082, 5.05, 17.876], [-14.074, 7.025, 19.18], [-12.32, 6.037, 16.612], [-8.826, 1.946, 17.882], [-8.801, 3.977, 19.124], [-6.979, 3.029, 16.581], [-10.563, 5.047, 17.877], [-10.552, 7.02, 19.183], [-8.827, 6.051, 16.609], [-5.272, 1.981, 17.882], [-5.275, 4.009, 19.142], [-3.486, 3.004, 16.611], [-7.04, 5.03, 17.884], [-7.031, 7.057, 19.144], [-5.34, 6.085, 16.576], [-0.001, -0.001, 14.403], [-3.062, 0.001, 14.198], [-6.143, -0.004, 14.138], [-9.237, -0.011, 14.095], [0.0, 3.036, 14.069], [-3.095, 3.041, 14.093], [-6.188, 3.046, 14.136], [-9.272, 3.052, 14.192], [-10.802, -1.532, 13.903], [-1.53, 1.519, 13.902], [-4.626, 1.531, 13.914], [-7.723, 1.526, 13.908], [-10.805, 1.527, 13.914], [-1.527, 4.578, 13.916], [-4.608, 4.576, 13.906], [-7.705, -1.521, 13.913], [-10.79, 1.526, 11.667], [-1.541, 4.577, 11.667], [-4.624, 4.577, 11.667], [-7.707, -1.526, 11.667], [-10.79, -1.526, 11.667], [-1.541, 1.526, 11.667], [-4.624, 1.526, 11.667], [-7.707, 1.526, 11.667], [-9.249, 3.051, 11.848], [-12.332, -3.051, 11.848], [-3.083, 0.0, 11.848], [-6.166, 0.0, 11.848], [-9.249, 0.0, 11.848], [-12.332, 0.0, 11.848], [-3.083, 3.051, 11.848], [-6.166, 3.051, 11.848], [-9.249, 0.0, 9.494], [0.0, 3.051, 9.494], [-3.083, 3.051, 9.494], [-6.166, 3.051, 9.494], [-9.249, 3.051, 9.494], [0.0, 0.0, 9.494], [-3.083, 0.0, 9.494], [-6.166, 0.0, 9.494], [-7.707, 1.526, 9.343], [-10.79, 1.526, 9.343], [-1.541, 4.577, 9.343], [-4.624, 4.577, 9.343], [-7.707, -1.526, 9.343], [-10.79, -1.526, 9.343], [-1.541, 1.526, 9.343], [-4.624, 1.526, 9.343], [-7.707, -1.526, 7.238], [-10.79, -1.526, 7.238], [-1.541, 1.526, 7.238], [-4.624, 1.526, 7.238], [-7.707, 1.526, 7.238], [-10.79, 1.526, 7.238], [-1.541, 4.577, 7.238], [-4.624, 4.577, 7.238], [-6.166, 0.0, 7.028], [-9.249, 0.0, 7.028], [0.0, 3.051, 7.028], [-3.083, 3.051, 7.028], [-6.166, 3.051, 7.028], [-9.249, 3.051, 7.028], [0.0, 6.102, 7.028], [-3.083, 0.0, 7.028]]}}, {"contact_thickness": "5 planes", "contact_strains": [-0.0343, -0.0442], "area_A2": 75.25, "weight": 0.5, "values": {"electron_barrier_eV": 1.072, "hole_barrier_eV": 1.578, "work_function_of_slab_underside_eV": 2.269, "vacuum_level_change_on_adding_sheet_eV": 2.925, "rigid_work_of_separation_J_per_m2": 2.699, "spacing_between_outer_planes_A": 2.55}, "largest_force_eV_per_A": 0.032, "structure_from_learned_potential": {"cell_A": [[0.0, 6.103, 0.0], [-12.331, -3.051, 0.0], [0.0, 0.0, 28.463]], "symbols": ["Pt", "S", "S", "Pt", "S", "S", "Pt", "S", "S", "Pt", "S", "S", "Pt", "S", "S", "Pt", "S", "S", "Pt", "S", "S", "Hf", "Hf", "Hf", "Hf", "Hf", "Hf", "Hf", "Hf", "N", "N", "N", "N", "N", "N", "N", "N", "Hf", "Hf", "Hf", "Hf", "Hf", "Hf", "Hf", "Hf", "N", "N", "N", "N", "N", "N", "N", "N", "Hf", "Hf", "Hf", "Hf", "Hf", "Hf", "Hf", "Hf", "N", "N", "N", "N", "N", "N", "N", "N", "Hf", "Hf", "Hf", "Hf", "Hf", "Hf", "Hf", "Hf", "N", "N", "N", "N", "N", "N", "N", "N", "Hf", "Hf", "Hf", "Hf", "Hf", "Hf", "Hf", "Hf", "N", "N", "N", "N", "N", "N", "N", "N"], "positions_A": [[-17.175, 5.033, 20.199], [-17.181, 7.056, 21.46], [-15.418, 6.04, 18.953], [-13.658, 5.032, 20.201], [-13.647, 7.055, 21.463], [-11.938, 6.046, 18.959], [-15.414, 8.062, 20.184], [-15.418, 10.096, 21.444], [-13.639, 9.175, 18.867], [-10.13, 5.022, 20.197], [-10.124, 7.052, 21.452], [-8.436, 6.067, 18.932], [-11.901, 8.063, 20.184], [-11.902, 10.091, 21.45], [-10.071, 9.12, 18.931], [-6.597, 5.012, 20.182], [-6.602, 7.04, 21.447], [-4.868, 6.125, 18.863], [-8.37, 8.073, 20.194], [-8.375, 10.104, 21.451], [-6.568, 9.097, 18.958], [-0.03, 0.003, 16.426], [-3.084, -0.001, 16.775], [-6.138, 0.004, 16.424], [-9.22, 0.004, 16.394], [0.01, 3.05, 16.384], [-3.083, 3.048, 16.363], [-6.177, 3.05, 16.383], [-9.279, 3.055, 16.393], [-10.796, -1.517, 16.277], [-1.565, 1.516, 16.247], [-4.599, 1.516, 16.246], [-7.701, 1.535, 16.28], [-10.802, 1.519, 16.274], [-1.567, 4.587, 16.256], [-4.599, 4.586, 16.255], [-7.695, -1.532, 16.275], [-10.79, 1.526, 14.013], [-1.541, 4.577, 14.013], [-4.624, 4.577, 14.013], [-7.707, -1.526, 14.013], [-10.79, -1.526, 14.013], [-1.541, 1.526, 14.013], [-4.624, 1.526, 14.013], [-7.707, 1.526, 14.013], [-9.249, 3.051, 14.117], [-12.332, -3.051, 14.117], [-3.083, 0.0, 14.117], [-6.166, 0.0, 14.117], [-9.249, 0.0, 14.117], [-12.332, 0.0, 14.117], [-3.083, 3.051, 14.117], [-6.166, 3.051, 14.117], [-9.249, 0.0, 11.769], [0.0, 3.051, 11.769], [-3.083, 3.051, 11.769], [-6.166, 3.051, 11.769], [-9.249, 3.051, 11.769], [0.0, 0.0, 11.769], [-3.083, 0.0, 11.769], [-6.166, 0.0, 11.769], [-7.707, 1.526, 11.695], [-10.79, 1.526, 11.695], [-1.541, 4.577, 11.695], [-4.624, 4.577, 11.695], [-7.707, -1.526, 11.695], [-10.79, -1.526, 11.695], [-1.541, 1.526, 11.695], [-4.624, 1.526, 11.695], [-7.707, -1.526, 9.428], [-10.79, -1.526, 9.428], [-1.541, 1.526, 9.428], [-4.624, 1.526, 9.428], [-7.707, 1.526, 9.428], [-10.79, 1.526, 9.428], [-1.541, 4.577, 9.428], [-4.624, 4.577, 9.428], [-6.166, 0.0, 9.46], [-9.249, 0.0, 9.46], [0.0, 3.051, 9.46], [-3.083, 3.051, 9.46], [-6.166, 3.051, 9.46], [-9.249, 3.051, 9.46], [0.0, 6.102, 9.46], [-3.083, 0.0, 9.46], [-6.166, 3.051, 7.252], [-9.249, 3.051, 7.252], [0.0, 0.0, 7.252], [-3.083, 0.0, 7.252], [-6.166, 0.0, 7.252], [-9.249, 0.0, 7.252], [0.0, 3.051, 7.252], [-3.083, 3.051, 7.252], [-4.624, 4.577, 7.0], [-7.707, -1.526, 7.0], [-10.79, -1.526, 7.0], [-1.541, 1.526, 7.0], [-4.624, 1.526, 7.0], [-7.707, 1.526, 7.0], [-10.79, 1.526, 7.0], [-1.541, 4.577, 7.0]]}, "structure_after_dft": {"cell_A": [[0.0, 6.103, 0.0], [-12.331, -3.051, 0.0], [0.0, 0.0, 28.463]], "symbols": ["Pt", "S", "S", "Pt", "S", "S", "Pt", "S", "S", "Pt", "S", "S", "Pt", "S", "S", "Pt", "S", "S", "Pt", "S", "S", "Hf", "Hf", "Hf", "Hf", "Hf", "Hf", "Hf", "Hf", "N", "N", "N", "N", "N", "N", "N", "N", "Hf", "Hf", "Hf", "Hf", "Hf", "Hf", "Hf", "Hf", "N", "N", "N", "N", "N", "N", "N", "N", "Hf", "Hf", "Hf", "Hf", "Hf", "Hf", "Hf", "Hf", "N", "N", "N", "N", "N", "N", "N", "N", "Hf", "Hf", "Hf", "Hf", "Hf", "Hf", "Hf", "Hf", "N", "N", "N", "N", "N", "N", "N", "N", "Hf", "Hf", "Hf", "Hf", "Hf", "Hf", "Hf", "Hf", "N", "N", "N", "N", "N", "N", "N", "N"], "positions_A": [[-17.099, 5.06, 20.164], [-17.018, 7.08, 21.429], [-15.298, 6.078, 18.946], [-13.565, 5.023, 20.195], [-13.348, 6.969, 21.55], [-11.792, 6.032, 18.986], [-15.247, 8.046, 20.23], [-15.358, 10.09, 21.405], [-13.773, 9.238, 18.786], [-10.019, 4.972, 20.229], [-9.691, 6.85, 21.643], [-8.365, 6.045, 18.917], [-11.776, 8.023, 20.204], [-11.828, 10.027, 21.428], [-10.007, 9.043, 18.968], [-6.491, 5.018, 20.19], [-6.494, 7.05, 21.455], [-5.004, 6.223, 18.756], [-8.243, 8.045, 20.206], [-8.241, 10.084, 21.459], [-6.506, 9.126, 18.922], [-0.045, -0.005, 16.363], [-3.093, 0.007, 16.842], [-6.136, 0.016, 16.384], [-9.214, -0.001, 16.38], [0.03, 3.042, 16.375], [-3.074, 3.052, 16.329], [-6.18, 3.054, 16.347], [-9.283, 3.046, 16.384], [-10.793, -1.524, 16.292], [-1.569, 1.517, 16.242], [-4.581, 1.522, 16.252], [-7.707, 1.539, 16.281], [-10.802, 1.523, 16.279], [-1.571, 4.591, 16.264], [-4.594, 4.592, 16.27], [-7.699, -1.531, 16.278], [-10.79, 1.526, 14.028], [-1.541, 4.577, 14.028], [-4.624, 4.577, 14.028], [-7.707, -1.526, 14.028], [-10.79, -1.526, 14.028], [-1.541, 1.526, 14.028], [-4.624, 1.526, 14.028], [-7.707, 1.526, 14.028], [-9.249, 3.051, 14.081], [-12.332, -3.051, 14.081], [-3.083, 0.0, 14.081], [-6.166, 0.0, 14.081], [-9.249, 0.0, 14.081], [-12.332, 0.0, 14.081], [-3.083, 3.051, 14.081], [-6.166, 3.051, 14.081], [-9.249, 0.0, 11.763], [0.0, 3.051, 11.763], [-3.083, 3.051, 11.763], [-6.166, 3.051, 11.763], [-9.249, 3.051, 11.763], [0.0, 0.0, 11.763], [-3.083, 0.0, 11.763], [-6.166, 0.0, 11.763], [-7.707, 1.526, 11.696], [-10.79, 1.526, 11.696], [-1.541, 4.577, 11.696], [-4.624, 4.577, 11.696], [-7.707, -1.526, 11.696], [-10.79, -1.526, 11.696], [-1.541, 1.526, 11.696], [-4.624, 1.526, 11.696], [-7.707, -1.526, 9.395], [-10.79, -1.526, 9.395], [-1.541, 1.526, 9.395], [-4.624, 1.526, 9.395], [-7.707, 1.526, 9.395], [-10.79, 1.526, 9.395], [-1.541, 4.577, 9.395], [-4.624, 4.577, 9.395], [-6.166, 0.0, 9.485], [-9.249, 0.0, 9.485], [0.0, 3.051, 9.485], [-3.083, 3.051, 9.485], [-6.166, 3.051, 9.485], [-9.249, 3.051, 9.485], [0.0, 6.102, 9.485], [-3.083, 0.0, 9.485], [-6.166, 3.051, 7.25], [-9.249, 3.051, 7.25], [0.0, 0.0, 7.25], [-3.083, 0.0, 7.25], [-6.166, 0.0, 7.25], [-9.249, 0.0, 7.25], [0.0, 3.051, 7.25], [-3.083, 3.051, 7.25], [-4.624, 4.577, 7.0], [-7.707, -1.526, 7.0], [-10.79, -1.526, 7.0], [-1.541, 1.526, 7.0], [-4.624, 1.526, 7.0], [-7.707, 1.526, 7.0], [-10.79, 1.526, 7.0], [-1.541, 4.577, 7.0]]}}], "notes_on_the_results": {"notes": ["in the second cell, the contact's top atoms have rearranged, by up to 0.42 Å over the learned potential's relaxation and DFT's, while the slab's underside was held flat, so the barriers and the step in the vacuum level include any change that this makes in the contact", "a bond in the sheet has changed by over 10%, so the barriers only say where the free sheet's edges would lie"]}, "run_times": ["starting structure from the learned potential PET-MAD, 2 runs (85 to 101 atoms): 66 to 72 s each on 16 vCPUs (AMD EPYC).", "r²SCAN+rVV10 relaxation in our DFT code (85 atoms): 810 s on 16 vCPUs (AMD EPYC).", "r²SCAN+rVV10 single point in our DFT code, 2 runs (85 to 101 atoms): 269 to 309 s each on 60 vCPUs (AMD EPYC).", "r²SCAN+rVV10 single points on the whole and its two parts in our DFT code (85 atoms): 300 s on 16 vCPUs (AMD EPYC).", "r²SCAN+rVV10 relaxation in our DFT code (101 atoms): 1,829 s on 60 vCPUs (AMD EPYC).", "r²SCAN+rVV10 single points on the whole and its two parts in our DFT code (101 atoms): 361 s on 60 vCPUs (AMD EPYC)."]}